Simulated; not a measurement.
{"material": "amorphous HfTiO₄ on Si", "family": "amorphous insulators on silicon, germanium and other cubic channels", "design": {"channel": "Si", "host": "Ti", "guest": "Hf", "share": 0.5, "nitrogen": 0}, "what": "one periodic stack of amorphous HfTiO₄ and Si(001), with two interfaces", "formula": "Hf19Ti19O92Si88", "method": "A stack is periodic, with two abrupt interfaces on Si(001), and has no native oxide, interlayer, hydrogen or fixed charge. The insulator has just enough extra anions to take the electrons of the faces' cut bonds. The insulator was melted and quenched between the faces by the learned potential PET-MAD, with every mass set to 25 u, under restraints that keep the channel whole, its back bonds free of anions, the anions apart and the film unpolarised. Then r²SCAN relaxed it for up to about eight steps at one k-point, with the channel's inner planes held, and lined up the two sides by the potentials at their atoms. The insulator's edges are medians over 6 cells of the glass alone, which PET-MAD quenched and r²SCAN relaxed. They are from PBE0 with 1/ε∞ of exact exchange, in one snapshot of PET-MAD's zero-point and 300 K vibrations. The channel's edges are HSE06's at r²SCAN's lattice, with the valence edge raised as spin–orbit coupling raises r²SCAN's. The code is our DFT code, but for the channel's lattice and spin–orbit shift and the glass's ε∞, which are VASP's.", "check_against_measurements": {"summary": "This method failed its check, against internal photoemission from one group on 12 channels and photoemission from seven groups on silicon. Between channels, a change in the insulator's conduction edge over the channel's valence edge was 0.68 eV off (root mean square), where 0.5 was allowed and predicting no change gives 0.70. A change of insulator was 0.69 eV off for electrons, against 0.64, and 0.87 for holes, against 0.92. Without silica, both were about twice as far off as predicting no change. Against internal photoemission, the conduction edges of insulators other than silica lay 0.5 eV too low on silicon, on average, and 0.5 eV too high on germanium. Barriers for holes were 0.7 eV too high on average, and Al₂O₃'s and HfO₂'s on silicon 0.9 to 2.3 eV too high. Nine of the alloy channels weren't compared, SiGe among them. The channel's gap, which the barrier for electrons subtracts, is unchecked, as are the density, the permittivity and the bonds.", "properties": {}}, "caveats": ["The potential feels no long-range field, and it sets where the ions near the interface end up, and so the interface's dipole. Melting eight pairs again in r²SCAN moved their mean barriers by up to 0.7 eV, and the standard errors leave that out.", "A stack has a gap if r²SCAN gives it over 0.3 eV at its one k-point. The others are averaged in, and the mean is unsound if they are the majority.", "By our own rule, a cell is partly crystallised if its cations' strongest Bragg peak is over half a perfect crystal's. Glassy ones have 0.15 to 0.4 of it, and some lie between.", "The hybrid's gaps of these glasses can miss those of real films by about 2 eV either way. Silica's is 9.9 eV against a measured 8.9 (Afanas'ev and Stesmans, 2000)."], "against_photoemission": "This very pair wasn't compared. In the check's Al₂Hf₂O₇ on Si, the insulator's conduction edge over the channel's valence edge is 0.76 eV below one group's measured value, and the barrier for holes is 1.77 eV above one group's measured value. In the check's HfO₂ on Si, the insulator's conduction edge over the channel's valence edge is 0.65 eV below the median of 3 series of measurements (whose values span 0.1 eV), and the barrier for holes is 1.12 eV above the median of 6 series of measurements (whose values span 0.6 eV). In the check's Hf₀.₇Si₀.₃O₂ on Si, the insulator's conduction edge over the channel's valence edge is 0.37 eV below the median of 2 series of measurements (whose values span 0.5 eV), and the barrier for holes is 1.20 eV above the median of 2 series of measurements (whose values span 0.6 eV). In the check's Hf₀.₉Si₀.₁O₂ on Si, the insulator's conduction edge over the channel's valence edge is 0.25 eV below one group's measured value, and the barrier for holes is 0.63 eV above one group's measured value. In the check's TiO₂ on Si, the barrier for holes is 1.13 eV above one group's measured value. This design may miss by another amount.", "this_stack": {"electron_barrier_ev": 0.883, "hole_barrier_ev": 3.13, "r2scan_gap_at_one_k_point_ev": 0.998}, "mean_of_all_stacks": {"electron_barrier_ev": null, "hole_barrier_ev": null, "percent_with_a_gap": 40.0}, "partly_crystallised": false, "strongest_bragg_peak_of_the_cations": 0.254, "mean_atom_of_the_channel_faces": {"bonds_to_insulator_anions": 2.0, "bonds_to_insulator_cations": 0.0, "bonds_along_the_face": 0.0, "share_with_under_four_bonds": 0.0}, "largest_force_left_ev_angstrom": 0.103, "quench_ps": 14.1, "structure_from_learned_potential": {"lattice_angstrom": [[10.88, 0.0, 0.0], [0.0, 10.88, 0.0], [0.0, 0.0, 30.207]], "sites_fractional": [["Si", 0.9712, 0.9889, 0.4537], ["Si", 0.2916, 0.2636, 0.4463], ["Si", 0.0255, 0.5353, 0.4564], ["Si", 0.2462, 0.7481, 0.451], ["Si", 0.5307, 0.0263, 0.4406], ["Si", 0.7175, 0.2504, 0.4605], ["Si", 0.4933, 0.4958, 0.4392], ["Si", 0.7694, 0.7722, 0.4532], ["Si", 0.1263, 0.3763, 0.4125], ["Si", 0.3844, 0.1271, 0.3976], ["Si", 0.1255, 0.8881, 0.4088], ["Si", 0.3767, 0.6394, 0.4025], ["Si", 0.6372, 0.379, 0.4029], ["Si", 0.8679, 0.1384, 0.4117], ["Si", 0.6384, 0.8762, 0.4033], ["Si", 0.8792, 0.6297, 0.4084], ["Si", 0.0006, 0.2533, 0.3646], ["Si", 0.249, 0.0008, 0.3596], ["Si", 0.0048, 0.7547, 0.3621], ["Si", 0.2482, 0.5008, 0.362], ["Si", 0.5087, 0.2582, 0.3573], ["Si", 0.7576, 0.0091, 0.3606], ["Si", 0.5063, 0.7572, 0.3592], ["Si", 0.7592, 0.5068, 0.3605], ["Si", 0.125, 0.125, 0.3151], ["Si", 0.375, 0.375, 0.3151], ["Si", 0.125, 0.625, 0.3151], ["Si", 0.375, 0.875, 0.3151], ["Si", 0.625, 0.125, 0.3151], ["Si", 0.875, 0.375, 0.3151], ["Si", 0.625, 0.625, 0.3151], ["Si", 0.875, 0.875, 0.3151], ["Si", 0.0, 0.0, 0.2701], ["Si", 0.25, 0.25, 0.2701], ["Si", 0.0, 0.5, 0.2701], ["Si", 0.25, 0.75, 0.2701], ["Si", 0.5, 0.0, 0.2701], ["Si", 0.75, 0.25, 0.2701], ["Si", 0.5, 0.5, 0.2701], ["Si", 0.75, 0.75, 0.2701], ["Si", 0.125, 0.375, 0.2251], ["Si", 0.375, 0.125, 0.2251], ["Si", 0.125, 0.875, 0.2251], ["Si", 0.375, 0.625, 0.2251], ["Si", 0.625, 0.375, 0.2251], ["Si", 0.875, 0.125, 0.2251], ["Si", 0.625, 0.875, 0.2251], ["Si", 0.875, 0.625, 0.2251], ["Si", 0.0, 0.25, 0.1801], ["Si", 0.25, 0.0, 0.1801], ["Si", 0.0, 0.75, 0.1801], ["Si", 0.25, 0.5, 0.1801], ["Si", 0.5, 0.25, 0.1801], ["Si", 0.75, 0.0, 0.1801], ["Si", 0.5, 0.75, 0.1801], ["Si", 0.75, 0.5, 0.1801], ["Si", 0.125, 0.125, 0.1351], ["Si", 0.375, 0.375, 0.1351], ["Si", 0.125, 0.625, 0.1351], ["Si", 0.375, 0.875, 0.1351], ["Si", 0.625, 0.125, 0.1351], ["Si", 0.875, 0.375, 0.1351], ["Si", 0.625, 0.625, 0.1351], ["Si", 0.875, 0.875, 0.1351], ["Si", 0.0032, 0.0004, 0.0876], ["Si", 0.2504, 0.2448, 0.0897], ["Si", 0.0056, 0.4963, 0.0888], ["Si", 0.249, 0.747, 0.089], ["Si", 0.507, 0.9941, 0.0895], ["Si", 0.7519, 0.2435, 0.0875], ["Si", 0.5042, 0.4971, 0.0878], ["Si", 0.7541, 0.7407, 0.0894], ["Si", 0.1246, 0.3639, 0.0429], ["Si", 0.3776, 0.1169, 0.0462], ["Si", 0.1295, 0.8733, 0.042], ["Si", 0.3697, 0.6175, 0.0435], ["Si", 0.6266, 0.3652, 0.0408], ["Si", 0.8761, 0.1177, 0.0392], ["Si", 0.625, 0.8578, 0.0441], ["Si", 0.8825, 0.619, 0.0424], ["Si", 0.9872, 0.2608, 0.9926], ["Si", 0.2822, 0.9745, 0.9983], ["Si", 0.9852, 0.7684, 0.9968], ["Si", 0.2674, 0.469, 0.9985], ["Si", 0.4726, 0.2561, 0.998], ["Si", 0.7667, 0.9614, 0.999], ["Si", 0.4761, 0.7546, 0.9972], ["Si", 0.7808, 0.4678, 0.9988], ["O", 0.5121, 0.4623, 0.5672], ["Ti", 0.9827, 0.3253, 0.7943], ["O", 0.9161, 0.3678, 0.7434], ["O", 0.3995, 0.8113, 0.6411], ["Ti", 0.6895, 0.573, 0.7432], ["O", 0.4947, 0.2385, 0.7242], ["O", 0.4717, 0.96, 0.5798], ["O", 0.9519, 0.9783, 0.6881], ["O", 0.0242, 0.0537, 0.4978], ["O", 0.9963, 0.148, 0.7783], ["O", 0.5826, 0.7003, 0.76], ["Ti", 0.2306, 0.5098, 0.7518], ["O", 0.2032, 0.5264, 0.9548], ["O", 0.502, 0.5951, 0.8614], ["Ti", 0.0188, 0.1071, 0.7169], ["O", 0.5073, 0.0116, 0.6858], ["Ti", 0.3043, 0.8859, 0.8585], ["Hf", 0.6647, 0.3243, 0.5797], ["O", 0.2502, 0.7362, 0.8866], ["O", 0.2363, 0.9293, 0.8019], ["O", 0.0064, 0.8587, 0.7722], ["Hf", 0.5454, 0.3519, 0.7778], ["Hf", 0.3162, 0.8308, 0.5806], ["Ti", 0.8162, 0.1217, 0.6215], ["O", 0.8354, 0.3026, 0.6138], ["O", 0.071, 0.6032, 0.7427], ["O", 0.6068, 0.8565, 0.8857], ["O", 0.939, 0.0109, 0.6013], ["O", 0.28, 0.3984, 0.7138], ["O", 0.1522, 0.1676, 0.5909], ["O", 0.4414, 0.6907, 0.564], ["O", 0.0965, 0.7834, 0.687], ["O", 0.0523, 0.2353, 0.677], ["O", 0.1352, 0.6434, 0.4572], ["Ti", 0.5651, 0.9896, 0.913], ["Hf", 0.7505, 0.655, 0.639], ["O", 0.4959, 0.031, 0.777], ["O", 0.3943, 0.3802, 0.4528], ["O", 0.8911, 0.408, 0.8353], ["O", 0.2277, 0.6734, 0.7993], ["O", 0.8057, 0.6666, 0.7966], ["Hf", 0.0859, 0.0172, 0.5586], ["O", 0.876, 0.866, 0.9829], ["O", 0.6821, 0.4706, 0.7898], ["O", 0.883, 0.3665, 0.9817], ["O", 0.2089, 0.6633, 0.5831], ["Ti", 0.4892, 0.2549, 0.8953], ["O", 0.5267, 0.5236, 0.4909], ["O", 0.0493, 0.2159, 0.9459], ["O", 0.4254, 0.7908, 0.8303], ["Hf", 0.6099, 0.7345, 0.8323], ["O", 0.437, 0.5623, 0.6536], ["O", 0.9993, 0.5067, 0.6601], ["Ti", 0.1355, 0.6261, 0.9112], ["Hf", 0.4441, 0.3775, 0.6765], ["O", 0.2899, 0.4527, 0.5368], ["Hf", 0.4163, 0.0804, 0.5326], ["O", 0.4614, 0.9716, 0.4838], ["O", 0.9142, 0.7412, 0.6333], ["O", 0.1545, 0.9017, 0.6111], ["O", 0.742, 0.996, 0.7467], ["O", 0.6189, 0.7498, 0.6732], ["O", 0.6841, 0.0002, 0.9569], ["Ti", 0.994, 0.6437, 0.6936], ["O", 0.5029, 0.1785, 0.952], ["O", 0.2703, 0.7579, 0.5045], ["O", 0.6749, 0.2119, 0.777], ["Hf", 0.1805, 0.7982, 0.7522], ["O", 0.3721, 0.365, 0.9851], ["O", 0.8711, 0.8792, 0.465], ["O", 0.541, 0.478, 0.7251], ["Hf", 0.835, 0.8351, 0.7623], ["Ti", 0.1181, 0.6771, 0.5284], ["Hf", 0.6522, 0.1157, 0.7091], ["Ti", 0.3364, 0.6175, 0.8402], ["O", 0.1327, 0.4014, 0.7904], ["O", 0.6164, 0.1365, 0.462], ["O", 0.2637, 0.9821, 0.542], ["O", 0.3021, 0.3758, 0.6257], ["O", 0.1612, 0.0155, 0.8698], ["O", 0.7014, 0.7134, 0.4955], ["O", 0.2891, 0.6457, 0.72], ["Ti", 0.8611, 0.5698, 0.8446], ["O", 0.8094, 0.1936, 0.6868], ["O", 0.1631, 0.0368, 0.7317], ["O", 0.6657, 0.7678, 0.5917], ["O", 0.7507, 0.5019, 0.6839], ["O", 0.5191, 0.6763, 0.9534], ["O", 0.499, 0.2422, 0.5477], ["Ti", 0.1488, 0.0844, 0.8076], ["O", 0.2778, 0.1752, 0.7889], ["O", 0.2293, 0.0496, 0.9559], ["O", 0.0527, 0.72, 0.9522], ["O", 0.0485, 0.8158, 0.5371], ["Hf", 0.5735, 0.9012, 0.632], ["O", 0.726, 0.8826, 0.8162], ["Ti", 0.4241, 0.381, 0.5196], ["O", 0.7222, 0.5333, 0.5878], ["Hf", 0.4425, 0.7192, 0.6987], ["O", 0.6051, 0.1189, 0.8725], ["O", 0.8316, 0.6989, 0.7137], ["O", 0.7243, 0.3164, 0.5079], ["Hf", 0.6107, 0.633, 0.5462], ["O", 0.5773, 0.308, 0.6382], ["O", 0.708, 0.1384, 0.5791], ["Hf", 0.3622, 0.0576, 0.7294], ["Ti", 0.5971, 0.5634, 0.9167], ["O", 0.3633, 0.4749, 0.7949], ["O", 0.7226, 0.5283, 0.9549], ["O", 0.3447, 0.8694, 0.7257], ["Hf", 0.8831, 0.3686, 0.6761], ["O", 0.3078, 0.1586, 0.6723], ["O", 0.401, 0.9831, 0.8907], ["O", 0.7222, 0.6233, 0.8758], ["O", 0.0045, 0.5469, 0.5097], ["Hf", 0.6439, 0.0518, 0.8085], ["Ti", 0.2001, 0.2425, 0.6411], ["Hf", 0.2683, 0.3357, 0.8349], ["O", 0.3102, 0.2482, 0.8964], ["O", 0.9994, 0.6114, 0.8737], ["Hf", 0.3489, 0.5403, 0.5943], ["O", 0.714, 0.0089, 0.6519], ["Ti", 0.1718, 0.1454, 0.9104], ["Ti", 0.0111, 0.8768, 0.6433], ["O", 0.4616, 0.2936, 0.8342], ["O", 0.1126, 0.2276, 0.8481], ["O", 0.3105, 0.2147, 0.4971], ["O", 0.5461, 0.3998, 0.912], ["O", 0.2418, 0.5009, 0.8694], ["O", 0.389, 0.8737, 0.9811]]}, "structure_after_r2scan": {"lattice_angstrom": [[10.88, 0.0, 0.0], [0.0, 10.88, 0.0], [0.0, 0.0, 30.207]], "sites_fractional": [["Si", 0.962, 0.9894, 0.4527], ["Si", 0.2845, 0.2673, 0.4446], ["Si", 0.0179, 0.5355, 0.455], ["Si", 0.2368, 0.7502, 0.4507], ["Si", 0.5216, 0.0278, 0.4412], ["Si", 0.7072, 0.2509, 0.4614], ["Si", 0.4868, 0.499, 0.439], ["Si", 0.7619, 0.7741, 0.4535], ["Si", 0.12, 0.3775, 0.4119], ["Si", 0.3786, 0.1288, 0.3975], ["Si", 0.1189, 0.8902, 0.409], ["Si", 0.3715, 0.6431, 0.403], ["Si", 0.6319, 0.3813, 0.4039], ["Si", 0.8603, 0.1403, 0.4122], ["Si", 0.6315, 0.8785, 0.4042], ["Si", 0.8727, 0.6315, 0.4086], ["Si", 0.997, 0.2513, 0.3641], ["Si", 0.2466, 0.9992, 0.3594], ["Si", 0.0026, 0.7534, 0.362], ["Si", 0.2467, 0.5009, 0.3619], ["Si", 0.5071, 0.2574, 0.3575], ["Si", 0.7543, 0.008, 0.3608], ["Si", 0.5046, 0.7568, 0.3592], ["Si", 0.7569, 0.5054, 0.3603], ["Si", 0.125, 0.125, 0.3151], ["Si", 0.375, 0.375, 0.3151], ["Si", 0.125, 0.625, 0.3151], ["Si", 0.375, 0.875, 0.3151], ["Si", 0.625, 0.125, 0.3151], ["Si", 0.875, 0.375, 0.3151], ["Si", 0.625, 0.625, 0.3151], ["Si", 0.875, 0.875, 0.3151], ["Si", 0.0, 0.0, 0.2701], ["Si", 0.25, 0.25, 0.2701], ["Si", 0.0, 0.5, 0.2701], ["Si", 0.25, 0.75, 0.2701], ["Si", 0.5, 0.0, 0.2701], ["Si", 0.75, 0.25, 0.2701], ["Si", 0.5, 0.5, 0.2701], ["Si", 0.75, 0.75, 0.2701], ["Si", 0.125, 0.375, 0.2251], ["Si", 0.375, 0.125, 0.2251], ["Si", 0.125, 0.875, 0.2251], ["Si", 0.375, 0.625, 0.2251], ["Si", 0.625, 0.375, 0.2251], ["Si", 0.875, 0.125, 0.2251], ["Si", 0.625, 0.875, 0.2251], ["Si", 0.875, 0.625, 0.2251], ["Si", 0.0, 0.25, 0.1801], ["Si", 0.25, 0.0, 0.1801], ["Si", 0.0, 0.75, 0.1801], ["Si", 0.25, 0.5, 0.1801], ["Si", 0.5, 0.25, 0.1801], ["Si", 0.75, 0.0, 0.1801], ["Si", 0.5, 0.75, 0.1801], ["Si", 0.75, 0.5, 0.1801], ["Si", 0.125, 0.125, 0.1351], ["Si", 0.375, 0.375, 0.1351], ["Si", 0.125, 0.625, 0.1351], ["Si", 0.375, 0.875, 0.1351], ["Si", 0.625, 0.125, 0.1351], ["Si", 0.875, 0.375, 0.1351], ["Si", 0.625, 0.625, 0.1351], ["Si", 0.875, 0.875, 0.1351], ["Si", 0.0028, 0.0012, 0.0885], ["Si", 0.2505, 0.2444, 0.0908], ["Si", 0.0044, 0.497, 0.0895], ["Si", 0.2483, 0.7477, 0.0903], ["Si", 0.507, 0.9933, 0.0904], ["Si", 0.7516, 0.2441, 0.0884], ["Si", 0.5045, 0.4968, 0.0886], ["Si", 0.7539, 0.7412, 0.0901], ["Si", 0.1226, 0.3622, 0.0449], ["Si", 0.3765, 0.1158, 0.0479], ["Si", 0.1285, 0.8737, 0.0438], ["Si", 0.3685, 0.6184, 0.0458], ["Si", 0.6254, 0.3643, 0.0418], ["Si", 0.8738, 0.1177, 0.0408], ["Si", 0.6243, 0.8579, 0.0452], ["Si", 0.8803, 0.6196, 0.0433], ["Si", 0.9838, 0.2613, 0.9958], ["Si", 0.2808, 0.9748, 0.0005], ["Si", 0.9819, 0.772, 0.9999], ["Si", 0.2668, 0.4677, 0.0029], ["Si", 0.4701, 0.255, 0.0002], ["Si", 0.7638, 0.9637, 0.0009], ["Si", 0.4742, 0.7553, 0.0001], ["Si", 0.7786, 0.4677, 0.0007], ["O", 0.4991, 0.4656, 0.5669], ["Ti", 0.968, 0.327, 0.7963], ["O", 0.9088, 0.3575, 0.7424], ["O", 0.3773, 0.8177, 0.6374], ["Ti", 0.6595, 0.5707, 0.7393], ["O", 0.4797, 0.2429, 0.7253], ["O", 0.4557, 0.9634, 0.5788], ["O", 0.9454, 0.9974, 0.6864], ["O", 0.0117, 0.0558, 0.4974], ["O", 0.9837, 0.1497, 0.7826], ["O", 0.617, 0.7096, 0.7724], ["Ti", 0.2127, 0.5133, 0.7548], ["O", 0.2019, 0.5244, 0.9593], ["O", 0.4838, 0.5983, 0.8668], ["Ti", 0.0044, 0.1214, 0.7189], ["O", 0.4886, 0.0146, 0.6851], ["Ti", 0.2882, 0.8883, 0.8608], ["Hf", 0.6483, 0.3261, 0.5804], ["O", 0.2401, 0.7374, 0.8888], ["O", 0.2176, 0.9321, 0.803], ["O", 0.987, 0.8619, 0.7683], ["Hf", 0.5305, 0.3529, 0.7782], ["Hf", 0.2986, 0.8337, 0.5752], ["Ti", 0.7973, 0.1202, 0.624], ["O", 0.8178, 0.3013, 0.6149], ["O", 0.0565, 0.6055, 0.7438], ["O", 0.5895, 0.8577, 0.8947], ["O", 0.9207, 0.014, 0.6008], ["O", 0.2572, 0.4041, 0.7156], ["O", 0.1373, 0.1668, 0.5911], ["O", 0.4281, 0.693, 0.5631], ["O", 0.0813, 0.7889, 0.6878], ["O", 0.034, 0.2445, 0.6755], ["O", 0.1292, 0.6424, 0.4582], ["Ti", 0.5494, 0.9944, 0.9196], ["Hf", 0.7333, 0.6582, 0.6404], ["O", 0.4819, 0.0342, 0.7757], ["O", 0.388, 0.383, 0.452], ["O", 0.8727, 0.4052, 0.8358], ["O", 0.21, 0.6771, 0.8027], ["O", 0.8515, 0.6745, 0.81], ["Hf", 0.0672, 0.0179, 0.558], ["O", 0.8738, 0.8694, 0.9845], ["O", 0.675, 0.4668, 0.7837], ["O", 0.8827, 0.3686, 0.984], ["O", 0.1938, 0.6648, 0.5809], ["Ti", 0.48, 0.254, 0.8966], ["O", 0.5196, 0.525, 0.4911], ["O", 0.0439, 0.2145, 0.9488], ["O", 0.4122, 0.7938, 0.8319], ["Hf", 0.592, 0.7426, 0.8406], ["O", 0.4066, 0.5634, 0.6528], ["O", 0.9675, 0.5189, 0.6611], ["Ti", 0.1333, 0.6238, 0.9169], ["Hf", 0.4164, 0.3734, 0.6763], ["O", 0.2787, 0.4525, 0.5349], ["Hf", 0.4014, 0.0845, 0.5313], ["O", 0.45, 0.9727, 0.4842], ["O", 0.8914, 0.7541, 0.6372], ["O", 0.1375, 0.9017, 0.6097], ["O", 0.726, 0.9896, 0.7509], ["O", 0.5929, 0.7441, 0.6769], ["O", 0.6793, 0.0075, 0.9595], ["Ti", 0.9752, 0.6522, 0.6962], ["O", 0.4935, 0.176, 0.9537], ["O", 0.2576, 0.7639, 0.5047], ["O", 0.658, 0.2106, 0.7792], ["Hf", 0.163, 0.7996, 0.7547], ["O", 0.3713, 0.3654, 0.9881], ["O", 0.8634, 0.8804, 0.4664], ["O", 0.5108, 0.4873, 0.726], ["Hf", 0.8134, 0.8223, 0.7698], ["Ti", 0.102, 0.6782, 0.5269], ["Hf", 0.6369, 0.107, 0.7125], ["Ti", 0.3226, 0.6192, 0.8427], ["O", 0.1174, 0.4053, 0.7946], ["O", 0.6059, 0.137, 0.4643], ["O", 0.247, 0.9891, 0.5409], ["O", 0.2762, 0.3823, 0.6248], ["O", 0.148, 0.0154, 0.8722], ["O", 0.6939, 0.7173, 0.4969], ["O", 0.2732, 0.6504, 0.724], ["Ti", 0.858, 0.5672, 0.8532], ["O", 0.7827, 0.1973, 0.6879], ["O", 0.1503, 0.058, 0.7316], ["O", 0.6472, 0.7705, 0.5947], ["O", 0.7258, 0.4994, 0.6829], ["O", 0.5141, 0.6722, 0.9572], ["O", 0.4843, 0.2449, 0.5487], ["Ti", 0.1357, 0.089, 0.8111], ["O", 0.2656, 0.1791, 0.7928], ["O", 0.2257, 0.0488, 0.958], ["O", 0.0553, 0.7255, 0.9562], ["O", 0.0345, 0.8183, 0.5364], ["Hf", 0.5556, 0.907, 0.631], ["O", 0.711, 0.8872, 0.8239], ["Ti", 0.4148, 0.3816, 0.5184], ["O", 0.7083, 0.5389, 0.5887], ["Hf", 0.409, 0.7238, 0.6913], ["O", 0.5884, 0.1159, 0.8751], ["O", 0.8134, 0.6923, 0.7176], ["O", 0.7122, 0.3129, 0.5101], ["Hf", 0.5984, 0.6359, 0.5458], ["O", 0.5526, 0.319, 0.6374], ["O", 0.6824, 0.1368, 0.5841], ["Hf", 0.3468, 0.0629, 0.729], ["Ti", 0.5893, 0.5599, 0.92], ["O", 0.3484, 0.477, 0.7972], ["O", 0.7186, 0.5258, 0.9565], ["O", 0.32, 0.8765, 0.7241], ["Hf", 0.863, 0.3712, 0.6765], ["O", 0.2999, 0.1795, 0.6726], ["O", 0.3863, 0.9835, 0.892], ["O", 0.7059, 0.6219, 0.8776], ["O", 0.9929, 0.5476, 0.5085], ["Hf", 0.6268, 0.052, 0.8109], ["Ti", 0.1806, 0.2472, 0.6398], ["Hf", 0.2564, 0.3379, 0.838], ["O", 0.3024, 0.2484, 0.8986], ["O", 0.993, 0.5891, 0.8864], ["Hf", 0.3331, 0.5418, 0.5914], ["O", 0.7005, 0.0013, 0.6553], ["Ti", 0.1642, 0.1451, 0.9132], ["Ti", 0.9978, 0.8841, 0.6445], ["O", 0.4526, 0.2983, 0.8358], ["O", 0.1026, 0.2293, 0.8524], ["O", 0.3014, 0.2193, 0.496], ["O", 0.5425, 0.395, 0.9142], ["O", 0.2339, 0.501, 0.873], ["O", 0.392, 0.878, 0.9825]]}, "definitions": "The barrier for holes is the channel's valence edge less the insulator's, and that for electrons is the insulator's conduction edge less the channel's. By our own rule, the glass's valence edge passes over one filled level for every 20 anions, which in oxides usually puts it 0.2 to 0.7 eV under the highest, and with nitrogen can put it further. Its conduction edge passes over up to as many empty levels that are spread over fewer than ten atoms.", "notes_on_the_results": {"why_null": "Most of this design's stacks have no gap, so charge can cross their interfaces and pin the line-up. The mean barriers are left null, as are those of each stack with no gap."}, "run_times": ["r²SCAN and HSE06 on the channel's crystal in our DFT code (8 atoms): 26 s on 16 vCPUs (Intel Xeon).", "melt, quench and vibrations of the glass with PET-MAD, 6 runs (102 atoms): 2,140 to 2,190 s each on 4 vCPUs (AMD EPYC).", "r²SCAN relaxation of the glass in our DFT code, 6 runs (102 atoms): 198 to 529 s each on 16 vCPUs (AMD EPYC, Intel Xeon).", "levels of the glass in our DFT code, once with HSE06 and twice with dielectric-dependent PBE0, 6 runs (102 atoms): 435 to 1,007 s each on 16 vCPUs (AMD EPYC, Intel Xeon).", "melt and quench of the insulator on the channel with PET-MAD, 10 runs (218 atoms): 1,124 to 1,608 s each on 16 vCPUs (AMD EPYC).", "r²SCAN relaxation of the stack in our DFT code, 10 runs (218 atoms): 143 to 452 s each on 16 vCPUs (AMD EPYC)."]}